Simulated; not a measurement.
{"formula": "HfO2", "space_group": "Pbca", "property": "Seebeck coefficient against doping and temperature", "of": {"carriers": "electrons"}, "method": {"name": "Boltzmann equation at a constant relaxation time, on HSE06's bands with spin–orbit coupling, as our own script fitted them to its levels and r²SCAN's", "program": "The DFT code and BoltzTraP2 26.3.1", "known_error": "In our only tests with gaps over 1 eV in r²SCAN, on three oxides and TiCoSb, whose gaps reach 2.2 eV, it fell short of all 14 measured coefficients, typically by a third. Our checks add no k-points between the lines that a note describes, so a value can occasionally be off by several times what they show, above all where many bands cross near an edge, as in a supercell."}, "notes": ["Each mass is that of one parabolic band with as many electrons and the same conductivity or Seebeck coefficient.", "The values without an axis are for grains of all orientations side by side.", "While one sign of carrier conducts, the coefficient depends on how the relaxation time changes with energy, and not on its length. The second set of values has scattering in proportion to the density of states, which in doped crystals missed measurements by more, nearly always falling short, and sometimes had the wrong sign.", "The highest power factor is sought among the dopings of 10¹⁷ to 10²¹ per cm³ that give the coefficient the carriers' own sign, and leave the Fermi level within 0.5 eV of the gap.", "Doping only moves the Fermi level in the static crystal's bands, which is crude at 10²¹ per cm³. Phonon drag and polarons are left out, and whether the crystal can be so doped or so heated isn't calculated.", "The remaining notes are on the crystal's structure and ground state.", "The measured crystal that matches it was made under high pressure, and may be only metastable at normal pressure.", "A real form can lie above another if it is made at high pressure or temperature. DFT can also misrank two forms, as r²SCAN puts rutile above anatase, and hcp Co above bcc.", "The gap in r²SCAN is typically 20 to 30% too narrow, by our tests."], "structure": {"cell": {"a": 5.063, "b": 10.012, "c": 5.23}, "sites": [["Hf", "8c", 0.2453, 0.1155, 0.0351], ["O", "8c", 0.0023, 0.0229, 0.7385], ["O", "8c", 0.1275, 0.7102, 0.3742]], "relaxed_in": "r²SCAN", "starting_structure": "a measured one from the Crystallography Open Database"}, "values": {"net_doping_per_cm3": [1e+18, 1e+19, 1e+20, 1e+21], "seebeck_coefficient_microvolt_per_K": {"300 K": [-639, -441, -246, -79], "600 K": [-716, -518, -321, -135], "900 K": [-758, -559, -362, -168]}, "seebeck_coefficient_with_scattering_by_density_of_states_microvolt_per_K": {"300 K": [-604, -407, -215, -58], "600 K": [-683, -484, -288, -103], "900 K": [-723, -524, -327, -134]}, "seebeck_coefficient_by_axis_microvolt_per_K": {"a": {"300 K": [-636, -438, -242, -70], "600 K": [-708, -510, -312, -127], "900 K": [-749, -551, -353, -161]}, "b": {"300 K": [-644, -445, -251, -82], "600 K": [-721, -522, -325, -137], "900 K": [-761, -562, -364, -170]}, "c": {"300 K": [-636, -438, -245, -89], "600 K": [-726, -527, -331, -147], "900 K": [-769, -571, -373, -180]}}, "conductivity_over_relaxation_time_1e18_per_ohm_m_s": {"300 K": [0.022, 0.22, 2.2, 20], "600 K": [0.02, 0.2, 2.0, 19], "900 K": [0.018, 0.18, 1.8, 17]}, "conductivity_over_relaxation_time_by_axis_1e18_per_ohm_m_s": {"a": {"300 K": [0.028, 0.28, 2.8, 23], "600 K": [0.024, 0.24, 2.4, 21], "900 K": [0.021, 0.21, 2.1, 19]}, "b": {"300 K": [0.029, 0.29, 2.9, 27], "600 K": [0.027, 0.27, 2.7, 26], "900 K": [0.025, 0.25, 2.5, 24]}, "c": {"300 K": [0.01, 0.1, 1.0, 9.5], "600 K": [0.0098, 0.098, 0.97, 9.5], "900 K": [0.0093, 0.093, 0.93, 9.0]}}, "fermi_level_above_the_conduction_band_bottom_eV": {"300 K": [-0.13, -0.07, -0.01, 0.1], "600 K": [-0.31, -0.19, -0.07, 0.09], "900 K": [-0.52, -0.34, -0.16, 0.06]}, "conductivity_mass_in_electron_masses": {"300 K": [1.3, 1.3, 1.3, 1.4], "600 K": [1.4, 1.4, 1.4, 1.5], "900 K": [1.5, 1.5, 1.5, 1.6]}, "seebeck_mass_in_electron_masses": {"300 K": [3.1, 3.1, 3.1, 2.7], "600 K": [2.8, 2.8, 2.8, 2.6], "900 K": [2.6, 2.6, 2.6, 2.4]}, "highest_power_factor_over_relaxation_time_1e10_W_per_m_K2_s": {"300 K": 16, "600 K": 35, "900 K": 49}, "doping_at_that_power_factor_per_cm3": {"300 K": 3e+20, "600 K": 7e+20, "900 K": 9e+20}, "seebeck_coefficient_at_that_power_factor_microvolt_per_K": {"300 K": -158, "600 K": -164, "900 K": -175}, "gap_of_these_bands_eV": 5.96}, "ground_state": {"method": "r²SCAN", "program": "dft", "energy_above_hull_meV_per_atom": 15, "magnetic_order": "none"}, "notes_on_the_results": {"notes": ["The bands are r²SCAN's, corrected by a fit to HSE06's own levels at 38 k-points. Near the edges the fit misses a point that is left out of it by about 4 meV, on average.", "The bands have a gap of 5.96 eV, against a gap of 4.83 eV in r²SCAN with spin–orbit coupling.", "Within 0.3 eV of their bottom, the conduction bands have minima at a point near k = (0.36, 0, 0.21) (4 valleys). Here k is in the reciprocal axes of the conventional cell. Valleys with a barrier of under 15 meV between them count as one. Where two bands cross, the interpolation can make the crossing look like a valley.", "The sums count the calculated bands' states within 1.2 eV of the band edges, with BoltzTraP2's limit on the Fermi function's argument (fd._FD_XMAX) set to 60. For the second set, our script finds the mean squared velocity at each energy in bins of 0.005 meV, on up to eight randomly shifted k-meshes.", "BoltzTraP2 interpolated the bands from 555 k-points that symmetry leaves distinct, and misses further points near the edges by about 3 meV. The crystal's lattice planes lie up to 10.0 Å apart, so each k-point near a band edge was put on a line of 12 across the zone, at right angles to those planes. As a check, the sums were repeated with lines of half as many, and with a Fourier series that is smoother from one line to the next, each time with other random shifts. That changes the given tables of Seebeck coefficients and conductivities by 2% or less, with a coefficient's size taken as at least 86 μV/K and at most 500.", "The remaining notes are on the crystal's structure and ground state.", "The crystal lies 15 meV per atom above another structure of this formula, a measured one (COD 1528988) in space group P2_1/c."]}, "run_times": {"this_property": ["r²SCAN+SOC single point with band energies, 17 runs (24 atoms, 48 k-points): from 22 s (bands at 5 k-points) to 3.4 min (bands at 45 k-points) on 16 vCPUs, summing to 20 min.", "Gaussian-process model of a hybrid's correction to the bands, 3 runs: 2 to 3 s each on 4 vCPUs, summing to 7 s.", "HSE06+SOC single point with band energies, 5 runs (24 atoms, 18 k-points, bands at 6 k-points, light settings): 2.0 to 2.3 min each on 32 vCPUs (AMD EPYC), summing to 11 min.", "BoltzTraP2, band interpolation and Boltzmann transport, 3 runs (24 atoms, 22 bands): from 33 s to 51 s (both of those: 555 irreducible k-points) on 4 vCPUs (Intel Xeon), summing to 2.2 min.", "BoltzTraP2, band interpolation and search for valleys (24 atoms, 22 bands, 246 irreducible k-points): 11 s on 4 vCPUs (Intel Xeon).", "Together these used 11 vCPU-hours."]}}